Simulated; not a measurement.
{"formula": "Sr2CaPt2", "space_group": "Immm", "property": "orbital make-up of the electronic states", "method": {"name": "r²SCAN, with Löwdin's projections of the states", "program": "our DFT code", "known_error": "In our tests on 61 crystals, our DFT code and VASP agreed within 0.05 eV on a centre and 1 point on a share nine times in ten, but another choice of orbitals often changes a share by 10 to 60% of itself, and typically moves a centre by 0.1 eV, or by 0.3 for an early metal's d and 0.7 for a metal's p."}, "notes": ["Our DFT code projects the states on free atoms' orbitals, made orthogonal by Löwdin's method, and our own script averages over energy, so counts and shares are approximate.", "A shell's centre is the mean energy of the middle 80% of its filled states, over all its element's atoms, and its marks are the means around their 10% and 90% points. Its count includes its share of the bonds, so a formally empty shell has one too.", "Energies are from the Fermi level, and states are counted down to −12 eV. A shell may have gaps between its marks, so its centre is a mean and needn't be a level. Weight in a distant band can pull a mark far out, and the centre too.", "Densities of states are of both spins, and are converged to about 5%, except beside narrow peaks and in dips. Those at the Fermi level are averaged over about 0.1 eV, so beside a steep edge they take in its tail.", "The rest of the states lies in shells that aren't named, such as most elements' outer s, or in no orbital, as between the atoms. Most metals' empty p shells aren't projected on, so their neighbours' counts and shares take in part of that weight.", "The empty d shells of Sr and Ca are projected on for the shares, and not for the counts.", "The d shells of Sr and Ca are wide enough to take in part of the neighbours' states, so their weight at the Fermi level can be too high.", "These states are calculated without spin–orbit coupling, which would split Pt 5d."], "values": {"filled_shells": {"Pt 5d": {"electrons_per_atom": 9.5, "centre_eV": -2.85, "lower_mark_eV": -3.6, "upper_mark_eV": -1.9}}, "states_at_the_fermi_level_per_eV_per_atom": 0.37, "mean_states_per_eV_per_atom_in_ranges_from_the_fermi_level": {"−1.5 to 0 eV": 0.37, "−0.3 to 0 eV": 0.35, "0 to 0.3 eV": 0.39, "0 to 1.5 eV": 0.67}, "shares_at_the_fermi_level_percent": {"Sr 4d": 34, "Pt 5d": 19, "Ca 3d": 11, "the rest": 36}, "states_at_the_fermi_level_per_eV_per_atom_of_its_element": {"Sr 4d": 0.31, "Ca 3d": 0.21, "Pt 5d": 0.18}}, "structure": {"cell": {"a": 4.364, "b": 6.715, "c": 9.483}, "sites": [["Sr", "4i", 0, 0, 0.3021], ["Ca", "2b", 0, 0.5, 0.5], ["Pt", "4g", 0, 0.2964, 0]], "relaxed_in": "r²SCAN", "starting_structure": "a calculated one from the Alexandria database"}, "ground_state": {"method": "r²SCAN", "program": "our DFT code", "energy_above_hull_meV_per_atom": 53, "magnetic_order": "none"}, "notes_on_the_results": {"notes": ["Within 1.5 eV of the Fermi level the density of states, per eV and atom and averaged over about 0.1 eV, is highest (1.10) at the upper end of that range. Within 1.5 eV of the Fermi level it is lowest (0.28) at the lower end of that range."]}, "run_times": {"this_property": ["Our DFT code, r²SCAN single point with density of states, 2 runs (5 atoms, 10×10×10 k-mesh, 18×18×18 k-mesh for the density of states): 20 to 40 s each on 16 vCPUs.", "Of these, the runs added for the analysis of the shells (methods run: r²SCAN) used 5.3 vCPU-minutes.", "Of these, the runs added for the analysis of the Fermi level (methods run: r²SCAN) used 11 vCPU-minutes.", "A calculation may also rest on runs that weren't added for it."]}}